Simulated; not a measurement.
{"formula": "TaNbMoCr", "space_group": "F-43m", "property": "orbital make-up of the electronic states", "method": {"name": "r²SCAN, with Löwdin's projections of the states", "program": "our DFT code", "known_error": "In our tests on 61 crystals, our DFT code and VASP agreed within 0.05 eV on a centre and 1 point on a share nine times in ten, but another choice of orbitals often changes a share by 10 to 60% of itself, and typically moves a centre by 0.1 eV, or by 0.3 for an early metal's d and 0.7 for a metal's p."}, "notes": ["Our DFT code projects the states on free atoms' orbitals, made orthogonal by Löwdin's method, and our own script averages over energy, so counts and shares are approximate.", "A shell's centre is the mean energy of the middle 80% of its filled states, over all its element's atoms, and its marks are the means around their 10% and 90% points. Its count includes its share of the bonds, so a formally empty shell has one too.", "Energies are from the Fermi level, and states are counted down to −17 eV. A shell may have gaps between its marks, so its centre is a mean and needn't be a level. Weight in a distant band can pull a mark far out, and the centre too.", "Densities of states are of both spins, and are converged to about 5%, except beside narrow peaks and in dips. Those at the Fermi level are averaged over about 0.1 eV, so beside a steep edge they take in its tail.", "The rest of the states lies in shells that aren't named, such as most elements' outer s, or in no orbital, as between the atoms. Most metals' empty p shells aren't projected on, so their neighbours' counts and shares take in part of that weight.", "These states are calculated without spin–orbit coupling, which would split Ta 5d.", "The remaining notes are on the crystal's structure and ground state.", "r²SCAN puts the magnetic metals Cr, Fe and Co too low in energy beside many of their compounds, so one that has been made can seem unstable, most of all where that element is among its competing phases.", "r²SCAN can give a metal moments that are too large, or that the real one lacks, and can choose the wrong order."], "caution": "The crystal's structure or ground state is in some doubt; see the notes after the results.", "values": {"filled_shells": {"Ta 5d": {"electrons_per_atom": 3.9, "centre_eV": -2.1, "lower_mark_eV": -3.8, "upper_mark_eV": -0.5}, "Nb 4d": {"electrons_per_atom": 4.2, "centre_eV": -2.14, "lower_mark_eV": -4.0, "upper_mark_eV": -0.5}, "Mo 4d": {"electrons_per_atom": 5.4, "centre_eV": -2.08, "lower_mark_eV": -3.9, "upper_mark_eV": -0.6}, "Cr 3d": {"electrons_per_atom": 5.1, "centre_eV": -1.55, "lower_mark_eV": -3.3, "upper_mark_eV": -0.3}}, "states_at_the_fermi_level_per_eV_per_atom": 0.76, "mean_states_per_eV_per_atom_in_ranges_from_the_fermi_level": {"−1.5 to 0 eV": 1.32, "−0.3 to 0 eV": 1.13, "0 to 0.3 eV": 0.57, "0 to 1.5 eV": 0.54}, "shares_at_the_fermi_level_percent": {"Cr 3d": 35, "Nb 4d": 17, "Ta 5d": 16, "Mo 4d": 15, "the rest": 16}, "states_at_the_fermi_level_per_eV_per_atom_of_its_element": {"Ta 5d": 0.5, "Nb 4d": 0.51, "Mo 4d": 0.46, "Cr 3d": 1.08}}, "structure": {"cell": {"a": 6.335}, "sites": [["Ta", "4a", 0, 0, 0], ["Nb", "4b", 0.5, 0.5, 0.5], ["Mo", "4c", 0.25, 0.25, 0.25], ["Cr", "4d", 0.75, 0.75, 0.75]], "relaxed_in": "r²SCAN", "starting_structure": "a calculated one from the Alexandria database"}, "ground_state": {"method": "r²SCAN", "program": "our DFT code", "energy_above_hull_meV_per_atom": 111, "magnetic_order": "antiferromagnetic"}, "notes_on_the_results": {"notes": ["Within 1.5 eV of the Fermi level the density of states, per eV and atom and averaged over about 0.1 eV, is highest (1.43) at −0.65 eV. It stays above half of that from −2.38 to +0.03 eV, which reaches beyond those 1.5 eV. Within 1.5 eV of the Fermi level it is lowest (0.34) at +1.00 eV.", "The remaining notes are on the crystal's structure and ground state.", "In its magnetic order, a distortion strains the crystal by up to 0.5%, which is averaged out in the structure that is given."]}, "run_times": {"this_property": ["Our DFT code, r²SCAN single point with density of states, 2 runs (8 atoms, 2,475-point k-mesh for the density of states, spin-polarised): 33 s (384 k-points) and 1.8 min (1,296 k-points) on 16 vCPUs."]}}